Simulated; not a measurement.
{"series": "O, at the dangling bond that H110 leaves in a stack of SiO₂ on Si(001) (model 3), and in stacks of the same bonding, by the channel's share of Ge", "what_changes": "the channel's share of Ge", "about": "These values are gathered from the members' own records, and the series may have further members that aren't given here. A pair of members is compared in the methods that have both. The methods disagree on it if two put it in opposite orders, each by more than any stated margin, and it's otherwise too close to tell if one is within that margin. Signs are counted likewise. A percentage is null where the mean size is within the margin. Agreement between methods doesn't show that they're right.", "quantities": [{"quantity": "the binding energy against the free atoms or radicals, in eV, with the Fermi level at mid-gap in the material that each member names", "methods_and_checks": [{"for": ["25%: a dangling bond on Si, backed by three Si, with Si₀.₇₅Ge₀.₂₅"], "about": "Plane-wave PAW DFT, with waves that fade out about a cutoff of 510 eV and end at 561, the one k-point (¼, ¼, ¼) and 0.01 eV of Gaussian smearing. The meta-GGA r²SCAN and the screened hybrid HSE06 each relaxed all the atoms, at a fixed lattice. The learned potential PET-MAD proposed the forms. Each defect is in its lowest held charge, and a group such as OH is whole unless a note says otherwise. A layer's band edges are calculated apart, in the same functional on a k-mesh, and lined up by the potential at its inner atoms. They are the bulk material's, and lack a thin layer's confinement, though a monolayer's are those of the lone sheet. A crystal's have r²SCAN's shift from spin–orbit coupling, which nothing else has, and a glass's lie in the tails of its bands. Against 10 measured activation energies of H₂'s reaction with dangling bonds and of the H's loss, with zero-point terms, HSE06 was 0.35 eV off on average (16% of their size). That missed our marks, but beat predicting no change between like cases. The others' mean misses were: HISS 0.36 eV (17%), r²SCAN 0.39 eV (18%). At the Si and Ge of a channel, its barriers counted from H₂ in the gas were on average 0.33 eV too low (21%), and its energies to free an H atom 0.48 eV too high (18%). Some of the measured barriers count from H₂ dissolved in the oxide, which could move that first error by 0.1 eV (6%) either way. Those are all in Si, SiGe, SiC or SiO₂, and no other material's, passivant's or step's energy was checked. r²SCAN's anharmonic X–H stretches were on average 2.6% from 12 measured ones, some of them on free surfaces. That failed our check, as it did no better between like cases than predicting no change. Against 10 measured levels of dangling bonds at Si and SiC under SiO₂, HSE06 was 0.58 eV off on average (28% of the gap). That failed our check, as it did no better between like cases than predicting no change. On Si its +1/0 levels were on average 0.31 eV too low (28%), and its 0/−1 levels 0.13 eV too high (12%). On SiC those of a C adatom over a second-layer C, which may not be the measured centre, were 2.01 eV too high (62%). Against 46 measured levels of main-group defects in bulk crystals, placed in the middle of such stacks' channels, HSE06 gave a value for 43, and was 0.13 eV off on average (7% of the gap). That missed our marks, but beat predicting no change between like cases. Against 24 measured levels of transition metals placed likewise, HSE06 was 0.18 eV off on average (13% of the gap). That passed our check. Against 9 measured levels in insulators, which are less surely assigned, HSE06 gave a value for 7, and was 0.54 eV off on average (8% of the insulator's calculated gap), mostly too low. That missed our marks, but beat predicting no change between like cases. Against 36 measured valence offsets at insulators, HSE06 was 0.73 eV off on average (36% of their size), mostly too low. That missed our marks, but beat predicting no change between like cases. HSE06's isotropic hyperfine couplings were a median of 22% from 9 measured ones. That missed our marks, but beat predicting no change between like cases. On SiO₂ on strained Si₀.₇₅Ge₀.₂₅(001): The disorder of so small a cell leaves a built-in field of about 0.5 V/nm in the film, in HSE06, which shifts its levels with depth. The alloy's order has two planes of pure Si and two of half Ge in turn, which a trend with depth will follow. The three planes beside interface 2 have no Ge."}, {"for": ["50%: a dangling bond on Si, backed by two Si and one Ge, with Si₀.₅Ge₀.₅"], "about": "Plane-wave PAW DFT, with waves that fade out about a cutoff of 510 eV and end at 561, the one k-point (¼, ¼, ¼) and 0.01 eV of Gaussian smearing. The meta-GGA r²SCAN and the screened hybrid HSE06 each relaxed all the atoms, at a fixed lattice. The learned potential PET-MAD proposed the forms. Each defect is in its lowest held charge, and a group such as OH is whole unless a note says otherwise. A layer's band edges are calculated apart, in the same functional on a k-mesh, and lined up by the potential at its inner atoms. They are the bulk material's, and lack a thin layer's confinement, though a monolayer's are those of the lone sheet. A crystal's have r²SCAN's shift from spin–orbit coupling, which nothing else has, and a glass's lie in the tails of its bands. Against 10 measured activation energies of H₂'s reaction with dangling bonds and of the H's loss, with zero-point terms, HSE06 was 0.35 eV off on average (16% of their size). That missed our marks, but beat predicting no change between like cases. The others' mean misses were: HISS 0.36 eV (17%), r²SCAN 0.39 eV (18%). At the Si and Ge of a channel, its barriers counted from H₂ in the gas were on average 0.33 eV too low (21%), and its energies to free an H atom 0.48 eV too high (18%). Some of the measured barriers count from H₂ dissolved in the oxide, which could move that first error by 0.1 eV (6%) either way. Those are all in Si, SiGe, SiC or SiO₂, and no other material's, passivant's or step's energy was checked. r²SCAN's anharmonic X–H stretches were on average 2.6% from 12 measured ones, some of them on free surfaces. That failed our check, as it did no better between like cases than predicting no change. Against 10 measured levels of dangling bonds at Si and SiC under SiO₂, HSE06 was 0.58 eV off on average (28% of the gap). That failed our check, as it did no better between like cases than predicting no change. On Si its +1/0 levels were on average 0.31 eV too low (28%), and its 0/−1 levels 0.13 eV too high (12%). On SiC those of a C adatom over a second-layer C, which may not be the measured centre, were 2.01 eV too high (62%). Against 46 measured levels of main-group defects in bulk crystals, placed in the middle of such stacks' channels, HSE06 gave a value for 43, and was 0.13 eV off on average (7% of the gap). That missed our marks, but beat predicting no change between like cases. Against 24 measured levels of transition metals placed likewise, HSE06 was 0.18 eV off on average (13% of the gap). That passed our check. Against 9 measured levels in insulators, which are less surely assigned, HSE06 gave a value for 7, and was 0.54 eV off on average (8% of the insulator's calculated gap), mostly too low. That missed our marks, but beat predicting no change between like cases. Against 36 measured valence offsets at insulators, HSE06 was 0.73 eV off on average (36% of their size), mostly too low. That missed our marks, but beat predicting no change between like cases. HSE06's isotropic hyperfine couplings were a median of 22% from 9 measured ones. That missed our marks, but beat predicting no change between like cases. For SiO₂ on strained Si₀.₅Ge₀.₅(001), the HSE06 barrier for electrons from Si₀.₅Ge₀.₅ into amorphous SiO₂, as a mean over its interfaces, is 0.70 eV (23%) under one laboratory's measurement. On SiO₂ on strained Si₀.₅Ge₀.₅(001): The disorder of so small a cell leaves a built-in field of about 0.5 V/nm in the film, in HSE06, which shifts its levels with depth."}], "members": [{"member": "25%: a dangling bond on Si, backed by three Si, with Si₀.₇₅Ge₀.₂₅", "note": "At mid-gap HSE06 has the charge 0 when bare, and −1 with the passivant. The stack was built round an H atom at this site, so a larger passivant may have less room than one that was there as the insulator grew. In HSE06 the passivant isn't only a cap, as it also bonds to other atoms: in charge −1, Si128. Such a charge's energies aren't those of one bond.", "HSE06": 5.77, "HISS": 5.69, "r²SCAN": 6.12}, {"member": "50%: a dangling bond on Si, backed by two Si and one Ge, with Si₀.₅Ge₀.₅", "note": "At mid-gap HSE06 has the charge 0 when bare, and −1 with the passivant. The stack was built round an H atom at this site, so a larger passivant may have less room than one that was there as the insulator grew. In HSE06 the passivant isn't only a cap, as it also bonds to other atoms: in charge −1, Si128. Such a charge's energies aren't those of one bond.", "HSE06": 6.02, "HISS": 5.94, "r²SCAN": 6.36}], "agreement": {"margin": 0.05, "all methods": {"on_each_member's_sign": {"agree": 2, "disagree": 0}, "on_each_pair's_order": {"agree": 1, "disagree": 0}}, "HISS against HSE06": {"on_each_member's_sign": {"agree": 2, "disagree": 0}, "on_each_pair's_order": {"agree": 1, "disagree": 0}, "mean_difference": -0.08, "mean_absolute_difference_as_percent_of_the_mean_size": 1.4, "mean_absolute_difference_in_changes_between_members_as_percent_of_their_mean_size": 0.0}, "r²SCAN against HSE06": {"on_each_member's_sign": {"agree": 2, "disagree": 0}, "on_each_pair's_order": {"agree": 1, "disagree": 0}, "mean_difference": 0.345, "mean_absolute_difference_as_percent_of_the_mean_size": 5.9, "mean_absolute_difference_in_changes_between_members_as_percent_of_their_mean_size": 4.0}}}, {"quantity": "the energy that passivation takes up, in eV, with atoms exchanged with their elements and the Fermi level at mid-gap in the material that each member names", "methods_and_checks": [{"for": ["25%: a dangling bond on Si, backed by three Si, with Si₀.₇₅Ge₀.₂₅"], "about": "Plane-wave PAW DFT, with waves that fade out about a cutoff of 510 eV and end at 561, the one k-point (¼, ¼, ¼) and 0.01 eV of Gaussian smearing. The meta-GGA r²SCAN and the screened hybrid HSE06 each relaxed all the atoms, at a fixed lattice. The learned potential PET-MAD proposed the forms. Each defect is in its lowest held charge, and a group such as OH is whole unless a note says otherwise. A layer's band edges are calculated apart, in the same functional on a k-mesh, and lined up by the potential at its inner atoms. They are the bulk material's, and lack a thin layer's confinement, though a monolayer's are those of the lone sheet. A crystal's have r²SCAN's shift from spin–orbit coupling, which nothing else has, and a glass's lie in the tails of its bands. Against 10 measured activation energies of H₂'s reaction with dangling bonds and of the H's loss, with zero-point terms, HSE06 was 0.35 eV off on average (16% of their size). That missed our marks, but beat predicting no change between like cases. The others' mean misses were: HISS 0.36 eV (17%), r²SCAN 0.39 eV (18%). At the Si and Ge of a channel, its barriers counted from H₂ in the gas were on average 0.33 eV too low (21%), and its energies to free an H atom 0.48 eV too high (18%). Some of the measured barriers count from H₂ dissolved in the oxide, which could move that first error by 0.1 eV (6%) either way. Those are all in Si, SiGe, SiC or SiO₂, and no other material's, passivant's or step's energy was checked. r²SCAN's anharmonic X–H stretches were on average 2.6% from 12 measured ones, some of them on free surfaces. That failed our check, as it did no better between like cases than predicting no change. Against 10 measured levels of dangling bonds at Si and SiC under SiO₂, HSE06 was 0.58 eV off on average (28% of the gap). That failed our check, as it did no better between like cases than predicting no change. On Si its +1/0 levels were on average 0.31 eV too low (28%), and its 0/−1 levels 0.13 eV too high (12%). On SiC those of a C adatom over a second-layer C, which may not be the measured centre, were 2.01 eV too high (62%). Against 46 measured levels of main-group defects in bulk crystals, placed in the middle of such stacks' channels, HSE06 gave a value for 43, and was 0.13 eV off on average (7% of the gap). That missed our marks, but beat predicting no change between like cases. Against 24 measured levels of transition metals placed likewise, HSE06 was 0.18 eV off on average (13% of the gap). That passed our check. Against 9 measured levels in insulators, which are less surely assigned, HSE06 gave a value for 7, and was 0.54 eV off on average (8% of the insulator's calculated gap), mostly too low. That missed our marks, but beat predicting no change between like cases. Against 36 measured valence offsets at insulators, HSE06 was 0.73 eV off on average (36% of their size), mostly too low. That missed our marks, but beat predicting no change between like cases. HSE06's isotropic hyperfine couplings were a median of 22% from 9 measured ones. That missed our marks, but beat predicting no change between like cases. On SiO₂ on strained Si₀.₇₅Ge₀.₂₅(001): The disorder of so small a cell leaves a built-in field of about 0.5 V/nm in the film, in HSE06, which shifts its levels with depth. The alloy's order has two planes of pure Si and two of half Ge in turn, which a trend with depth will follow. The three planes beside interface 2 have no Ge."}, {"for": ["50%: a dangling bond on Si, backed by two Si and one Ge, with Si₀.₅Ge₀.₅"], "about": "Plane-wave PAW DFT, with waves that fade out about a cutoff of 510 eV and end at 561, the one k-point (¼, ¼, ¼) and 0.01 eV of Gaussian smearing. The meta-GGA r²SCAN and the screened hybrid HSE06 each relaxed all the atoms, at a fixed lattice. The learned potential PET-MAD proposed the forms. Each defect is in its lowest held charge, and a group such as OH is whole unless a note says otherwise. A layer's band edges are calculated apart, in the same functional on a k-mesh, and lined up by the potential at its inner atoms. They are the bulk material's, and lack a thin layer's confinement, though a monolayer's are those of the lone sheet. A crystal's have r²SCAN's shift from spin–orbit coupling, which nothing else has, and a glass's lie in the tails of its bands. Against 10 measured activation energies of H₂'s reaction with dangling bonds and of the H's loss, with zero-point terms, HSE06 was 0.35 eV off on average (16% of their size). That missed our marks, but beat predicting no change between like cases. The others' mean misses were: HISS 0.36 eV (17%), r²SCAN 0.39 eV (18%). At the Si and Ge of a channel, its barriers counted from H₂ in the gas were on average 0.33 eV too low (21%), and its energies to free an H atom 0.48 eV too high (18%). Some of the measured barriers count from H₂ dissolved in the oxide, which could move that first error by 0.1 eV (6%) either way. Those are all in Si, SiGe, SiC or SiO₂, and no other material's, passivant's or step's energy was checked. r²SCAN's anharmonic X–H stretches were on average 2.6% from 12 measured ones, some of them on free surfaces. That failed our check, as it did no better between like cases than predicting no change. Against 10 measured levels of dangling bonds at Si and SiC under SiO₂, HSE06 was 0.58 eV off on average (28% of the gap). That failed our check, as it did no better between like cases than predicting no change. On Si its +1/0 levels were on average 0.31 eV too low (28%), and its 0/−1 levels 0.13 eV too high (12%). On SiC those of a C adatom over a second-layer C, which may not be the measured centre, were 2.01 eV too high (62%). Against 46 measured levels of main-group defects in bulk crystals, placed in the middle of such stacks' channels, HSE06 gave a value for 43, and was 0.13 eV off on average (7% of the gap). That missed our marks, but beat predicting no change between like cases. Against 24 measured levels of transition metals placed likewise, HSE06 was 0.18 eV off on average (13% of the gap). That passed our check. Against 9 measured levels in insulators, which are less surely assigned, HSE06 gave a value for 7, and was 0.54 eV off on average (8% of the insulator's calculated gap), mostly too low. That missed our marks, but beat predicting no change between like cases. Against 36 measured valence offsets at insulators, HSE06 was 0.73 eV off on average (36% of their size), mostly too low. That missed our marks, but beat predicting no change between like cases. HSE06's isotropic hyperfine couplings were a median of 22% from 9 measured ones. That missed our marks, but beat predicting no change between like cases. For SiO₂ on strained Si₀.₅Ge₀.₅(001), the HSE06 barrier for electrons from Si₀.₅Ge₀.₅ into amorphous SiO₂, as a mean over its interfaces, is 0.70 eV (23%) under one laboratory's measurement. On SiO₂ on strained Si₀.₅Ge₀.₅(001): The disorder of so small a cell leaves a built-in field of about 0.5 V/nm in the film, in HSE06, which shifts its levels with depth."}], "members": [{"member": "25%: a dangling bond on Si, backed by three Si, with Si₀.₇₅Ge₀.₂₅", "note": "At mid-gap HSE06 has the charge 0 when bare, and −1 with the passivant. The stack was built round an H atom at this site, so a larger passivant may have less room than one that was there as the insulator grew. In HSE06 the passivant isn't only a cap, as it also bonds to other atoms: in charge −1, Si128. Such a charge's energies aren't those of one bond.", "HSE06": -3.06, "HISS": -3.16, "r²SCAN": -3.29}, {"member": "50%: a dangling bond on Si, backed by two Si and one Ge, with Si₀.₅Ge₀.₅", "note": "At mid-gap HSE06 has the charge 0 when bare, and −1 with the passivant. The stack was built round an H atom at this site, so a larger passivant may have less room than one that was there as the insulator grew. In HSE06 the passivant isn't only a cap, as it also bonds to other atoms: in charge −1, Si128. Such a charge's energies aren't those of one bond.", "HSE06": -3.3, "HISS": -3.41, "r²SCAN": -3.53}], "agreement": {"margin": 0.05, "all methods": {"on_each_member's_sign": {"agree": 2, "disagree": 0}, "on_each_pair's_order": {"agree": 1, "disagree": 0}}, "HISS against HSE06": {"on_each_member's_sign": {"agree": 2, "disagree": 0}, "on_each_pair's_order": {"agree": 1, "disagree": 0}, "mean_difference": -0.105, "mean_absolute_difference_as_percent_of_the_mean_size": 3.3, "mean_absolute_difference_in_changes_between_members_as_percent_of_their_mean_size": 4.2}, "r²SCAN against HSE06": {"on_each_member's_sign": {"agree": 2, "disagree": 0}, "on_each_pair's_order": {"agree": 1, "disagree": 0}, "mean_difference": -0.23, "mean_absolute_difference_as_percent_of_the_mean_size": 7.2, "mean_absolute_difference_in_changes_between_members_as_percent_of_their_mean_size": 0.0}}}]}